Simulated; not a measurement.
{"formula": "SrCoWO6", "space_group": "C2", "property": "orbital make-up of the electronic states", "method": {"name": "r²SCAN+U (U = 2.3 eV on Co and 3 eV on W), with Löwdin's projections of the states", "program": "our DFT code", "known_error": "In our tests on eleven compounds of Cr to Ni, VASP's U, which acts on other orbitals than our DFT code's, gave the d states 1 to 9 points more of the valence edge, in one made the lowest empty state another band's, and moved the d states' centre up by up to 0.4 eV and the anion's p down by up to 0.6 in the five where those were compared, while another choice of orbitals often changes a share by 10 to 60% of itself."}, "notes": ["Our DFT code projects the states on free atoms' orbitals, made orthogonal by Löwdin's method, and our own script averages over energy, so counts and shares are approximate.", "A shell's centre is the mean energy of the middle 80% of its filled states, over all its element's atoms, and its marks are the means around their 10% and 90% points. Its count includes its share of the bonds, so a formally empty shell has one too.", "What a shell has below the lowest energy that is counted, as in the 2s bands of N, O and F, is left out, so its count can be short.", "Energies are from the valence-band top, and states are counted down to −12 eV. A shell may have gaps between its marks, so its centre is a mean and needn't be a level. Weight in a distant band can pull a mark far out, and the centre too.", "The U lowers the filled states of the shell that it acts on and raises the empty ones, so these figures depend on its size.", "The shares of the highest filled and the lowest empty state are means over any states that are degenerate with them. Those within 0.3 eV can differ, since a flatter band nearby can outweigh that state.", "The rest of the states lies in shells that aren't named, such as most elements' outer s, or in no orbital, as between the atoms. Most metals' empty p shells aren't projected on, so their neighbours' counts and shares take in part of that weight.", "The empty d shell of Sr is projected on for the shares, and not for the counts.", "The d shell of Sr is wide enough to take in part of the neighbours' states, so its weight in the filled states can be too high.", "These states are calculated without spin–orbit coupling, which would split W 5d.", "The remaining notes are on the crystal's structure and ground state.", "The crystal's structure is within 0.1 Å of space group P312.", "In our tests on oxides, the gap in r²SCAN with a U missed measured ones by 0.5 eV on average, and was about as often too wide as too narrow.", "r²SCAN+U can choose the wrong magnetic order, or give one to a crystal that really has none.", "With a U, an order of the d orbitals can distort a crystal far more than it really does."], "caution": "The crystal's structure or ground state is in some doubt; see the notes after the results.", "values": {"filled_shells": {"Co 3d": {"electrons_per_atom": 6.9, "centre_eV": -3.24, "lower_mark_eV": -5.4, "upper_mark_eV": -0.5}, "W 5d": {"electrons_per_atom": 2.9, "centre_eV": -4.18, "lower_mark_eV": -5.3, "upper_mark_eV": -1.7}, "O 2p": {"electrons_per_atom": 4.9, "centre_eV": -2.39, "lower_mark_eV": -5.0, "upper_mark_eV": -0.5}}, "shares_within_0.3_eV_of_the_valence_band_top_percent": {"O 2p": 70, "Co 3d": 27, "W 5d": 1, "Sr 4d": 1, "the rest": 1}, "shares_within_0.3_eV_of_the_conduction_band_bottom_percent": {"Co 3d": 67, "O 2p": 25, "W 5d": 4, "Sr 4d": 1, "the rest": 2}, "shares_of_the_highest_filled_state_percent": {"O 2p": 76, "Co 3d": 23, "W 5d": 1, "the rest": 1}, "shares_of_the_lowest_empty_state_percent": {"Co 3d": 75, "O 2p": 18, "W 5d": 5, "the rest": 1}}, "structure": {"cell": {"a": 5.07, "b": 8.701, "c": 5.371, "beta": 90.54}, "sites": [["Sr", "2a", 0, 0, 0], ["Co", "2b", 0, 0.6697, 0.5], ["W", "2b", 0, 0.3324, 0.5], ["O", "4c", 0.114, 0.5036, 0.6977], ["O", "4c", 0.1871, 0.8057, 0.6977], ["O", "4c", 0.1957, 0.1925, 0.7009]], "relaxed_in": "r²SCAN+U (U = 2.3 eV on Co and 3 eV on W)", "starting_structure": "a calculated one from the Alexandria database"}, "ground_state": {"method": "r²SCAN+U", "program": "our DFT code", "energy_above_hull_meV_per_atom": 130, "magnetic_order": "antiferromagnetic"}, "notes_on_the_results": {"notes": ["The remaining notes are on the crystal's structure and ground state.", "The crystal's relaxation began in space group P312 with 9 atoms in the primitive cell, and didn't keep that symmetry.", "The electrons with a U may settle in several states, and this is the lowest that a search found in this cell."]}, "run_times": {"this_property": ["Our DFT code, r²SCAN+U single point with density of states, 2 runs (18 atoms, 96 k-points, 768-point k-mesh for the density of states, spin-polarised): 89 to 92 s each on 16 vCPUs (AMD EPYC).", "Of these, the runs added for the analysis of the shells (methods run: r²SCAN+U) used 24 vCPU-minutes.", "Of these, the runs added for the analysis of the band edges (methods run: r²SCAN+U) used 25 vCPU-minutes.", "A calculation may also rest on runs that weren't added for it."]}}